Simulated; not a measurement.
{"formula": "MnRhGa2", "space_group": "P4/mmm", "property": "optical response and colour of a metal", "method": {"name": "r²SCAN", "program": "dft", "known_error": "In our tests on 21 metals, its reflectance near 633 nm missed the measured one by 4 percentage points in the median, but by 19 to 28 in copper, TiN and AuAl₂, and in an earlier test by 38 in VN."}, "notes": ["The spectrum is that of independent particles, without local fields or spin–orbit coupling. The free electrons' damping isn't calculated, but taken as 0.1 eV. The transitions between bands are smeared by 0.1 eV, and their lifetimes, which would smooth peaks and dips, are left out.", "A reflectance is a flat surface's at normal incidence, and the colour is that of its mirror reflection in daylight. They and ε are means over polarisations. The film is free-standing and has that mean ε, and the sunlight is AM1.5G. The sphere is far smaller than the wavelength, and a value for a range is a mean over photon energy. The dip is the lowest clear local minimum from 390 to 750 nm, and its place is only rough.", "These are the figures of the magnetic order that is given, and can change much with that order. The plasma energy and colour can be far off if the moments are false.", "The lowest plasmon is taken as the first energy at which ε₁ rises through zero with an ε₂ under 2, or under 5 if that zero is sharp. The strongest peak of energy loss can lie far higher. Over 8 eV ε₁ often grazes zero, so the plasmon can be many eV wide, and another zero could have counted. Its energy hasn't been tested against measurement.", "The remaining notes are on the crystal's structure and ground state.", "r²SCAN can give a metal moments that are too large, or that the real one lacks, and can choose the wrong order."], "structure": {"cell": {"a": 2.893, "c": 6.579}, "sites": [["Mn", "1a", 0, 0, 0], ["Rh", "1b", 0, 0, 0.5], ["Ga", "2h", 0.5, 0.5, 0.2586]], "relaxed_in": "r²SCAN", "starting_structure": "a calculated one from the Alexandria database"}, "values": {"unscreened_plasma_energy_of_free_electrons_eV": 5.45, "least_unscreened_plasma_energy_over_polarisations_eV": 4.83, "polarisation_of_plasmon_and_onset": "along c", "lowest_plasmon_eV": 18.2, "interband_onset_eV": null, "reflectance_percent": {"450 nm": 45, "550 nm": 43, "633 nm": 51, "650 nm": 52}, "permittivity_at_633_nm": {"ε1": -0.17, "ε2": 15}, "dip_in_reflectance": {"wavelength_nm": 530, "reflectance_percent": 43}, "interband_ε2": {"0.5 eV": 25, "0.75 eV": 24, "1 eV": 22, "1.25 eV": 19, "1.5 eV": 17, "2 eV": 14, "3 eV": 12, "5 eV": 8.3}, "plasmonic_quality_−ε1/ε2_at_633_nm": 0.01, "colour_CIELAB": {"L*": 73, "a*": 5, "b*": 1, "C*": 5}, "sunlight_absorbed_by_an_opaque_piece_percent": 44, "daylight_through_a_10_nm_film_percent": 32, "width_of_hyperbolic_range_eV": 0.0, "absorption_of_a_small_sphere_in_water_um2_per_um3": {"400 to 700 nm": 16, "700 to 1350 nm": 6.6}, "mean_interband_ε2_from_800_to_2500_nm": 21}, "ground_state": {"method": "r²SCAN", "program": "dft", "energy_above_hull_meV_per_atom": 66, "magnetic_order": "ferromagnetic"}, "notes_on_the_results": {"notes": ["The free electrons' plasma energy is 5.45 eV (4.8 across c and 6.5 along c). The plasmon is given for light polarised along c, where the crystal conducts best. That polarisation's ε₁ first rises through zero at 2.23 eV, but with an ε₂ of 9.2 that is too damped to count as a plasmon. The lowest zero that is sharp, or has little loss, is the plasmon at 18.20 eV.", "Up to 8 eV, the mean ε₂ of the transitions between bands has a local peak of 11 at 5.4 eV. For light polarised along c, the ε₂ of the transitions between bands is already over 1 at 0.3 eV, the lowest energy that is looked at, so no onset is given. A clear window, in which it stays under 1 just above the plasmon, is looked for only where the plasmon lies under 5 eV.", "At 633 nm, by axis, ε is 2.9 + 16i across c and −6.4 + 11i along c. Depending on the polarisation, it reflects 48% across c and 59% along c, a contrast of 11 points.", "The absorption of a small sphere of it in water has no strong, clear peak between 0.5 and 5 eV, but rises to 40 μm² per μm³ by 5 eV. The sphere's plasmon needs ε₁ near −3.5 and a small ε₂.", "From 5.26 eV to 6.25 eV, ε₁ is negative for one polarisation and positive for another, and that is the widest of several such stretches. But to count as hyperbolic it has to be larger in size than ε₂ in both, and no such range is 0.05 eV wide. Within that stretch it comes nearest at 5.96 eV, where ε is 1.4 + 11i across c and −0.98 + 7.8i along c."]}, "run_times": {"this_property": ["r²SCAN single point with independent-particle optics (4 atoms, 4,096 k-points, 59 bands, k·p interpolation between the k-points, spin-polarised): 2.3 min on 4 vCPUs (AMD EPYC)."]}}